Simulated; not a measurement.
{"formula": "RaFe2AmO5", "space_group": "P4/nmm", "property": "band gap", "method": {"name": "HSE06, without phonons or spin–orbit coupling", "program": "our DFT code", "known_error": "We have no test on such magnets, and in our tests on four magnetic dioxides of actinides HSE06 missed the measured gap by 0.3 eV on average."}, "notes": ["The least direct gap is taken within one spin.", "With americium this gap may depend on the code: in our one test, of its diiodide, VASP's was 0.4 eV narrower than our DFT code's.", "HSE06 can hold up moments and open a false gap in a compound that is really a metal, as many with one d electron or a mixed valence are.", "HSE06 with spin–orbit coupling isn't set up here for magnets.", "Spin–orbit coupling, which is left out, splits a partly filled f shell, and may change this gap markedly.", "The remaining notes are on the crystal's structure and ground state.", "Nearly all the compounds of Am and Ra from which the hull is built are copies of like elements' compounds, so a missing competing phase is likelier than usual.", "A partly filled 5f shell has several states in r²SCAN, and a calculation can end in one that is up to 0.1 eV per atom above the lowest, with another gap and another ranking of the magnetic orders. An order of the 5f electrons can distort a crystal far more here than it really does: in our tests it strained a cubic one by 3.5%. In our tests against measurement, r²SCAN bound trivalent americium too weakly, by about 0.8 eV for each Am atom, and tetravalent by 0.4. So it can make americium divalent where it really isn't.", "The ground state's moments on americium are the spins alone, without the orbital moments that spin–orbit coupling brings. In trivalent americium, the usual kind, the orbital moment cancels the spin, so americium may really have no moment.", "r²SCAN puts the filled 5f levels of americium too high and the empty ones too low, so the real gap may be much wider than r²SCAN's, as it was by 1.5 to 2 eV in our tests of three dioxides.", "The ground state's two gaps alone don't show whether spin–orbit coupling has inverted the bands.", "r²SCAN+U can choose the wrong magnetic order, or give one to a crystal that really has none."], "caution": "The crystal's structure or ground state is in some doubt; see the notes after the results.", "values": {"band_gap_eV": 1.44, "gap_type": "between opposite spins", "valence_top_at": "Z", "conduction_bottom_at": "Z", "least_direct_gap_eV": 2.32, "least_direct_gap_at": "Z", "band_gap_with_spin_orbit_eV": null, "sizes_of_the_largest_moments_within_atomic_spheres_μB": {"Am": 5.56, "Fe": 3.78, "O": 0.21}}, "structure": {"origin_choice": 2, "cell": {"a": 5.62, "c": 7.91}, "sites": [["Ra", "2a", 0.75, 0.25, 0], ["Fe", "2c", 0.25, 0.25, 0.2594], ["Fe", "2c", 0.25, 0.25, 0.7137], ["Am", "2b", 0.75, 0.25, 0.5], ["O", "2c", 0.25, 0.25, 0.0228], ["O", "8j", 0.0026, 0.0026, 0.3133]], "relaxed_in": "r²SCAN+U (U = 2.5 eV on Fe)", "starting_structure": "a guess, made by putting other elements into another crystal's structure, with its cell estimated from like compounds, by learned potentials and a fit to DFT's volumes"}, "ground_state": {"method": "r²SCAN+U", "program": "our DFT code", "energy_above_hull_meV_per_atom": 12, "band_gap_eV": 0.58, "band_gap_with_spin_orbit_eV": 0.09, "magnetic_order": "ferrimagnetic"}, "notes_on_the_results": {"notes": ["The valence top is in the majority spin, and the conduction bottom in the other.", "The remaining notes are on the crystal's structure and ground state.", "The crystal's relaxation began in space group P4/mmm with 9 atoms in the primitive cell, and didn't keep that symmetry.", "The crystal lies 12 meV per atom above another structure of this formula, one built by analogy with a form of BaNdFe₂O₅, in space group Pmma.", "The lowest calculated mixture of competing phases rests on the fitted energy of Fe, with which that metal's compounds are usually off by 0.1 eV for each of its atoms, and seldom by over 0.3. Alloys and other metal-rich compounds of Fe are left out in r²SCAN+U, and one of them might lower the mixture.", "Against the structure on which the magnetic orders were first compared, the lowest one's relaxation strains the crystal by up to 2.9% and shifts atoms by up to 0.18 Å."]}, "run_times": {"this_property": ["Our DFT code, HSE06 single point with band energies, 2 runs (18 atoms, 32 k-points, bands at 1 k-point, spin-polarised): 2.9 to 3.6 min each on 32 vCPUs (Intel Xeon).", "Our DFT code, PBEsol+U single point, 2 runs (18 atoms, 18 k-points, spin-polarised): 61 to 74 s each on 4 vCPUs (Intel Xeon).", "Our DFT code, PBEsol+U search for the lowest filling of the orbitals (18 atoms, 18 k-points, spin-polarised, light settings): 6.6 min on 4 vCPUs (Intel Xeon).", "Together these used 4.0 vCPU-hours."]}}